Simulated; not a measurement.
{"formula": "C20H22N4O6S2", "space_group": "P-1", "property": "Bader charges", "method": {"name": "r²SCAN+rVV10, with Bader's analysis of the density", "program": "our DFT code", "known_error": "In our tests on over 100 crystals, our DFT code's and VASP's mean charges of an element differed by 0.01 e in the median, and by about 0.3 e at most, in perchlorates, where our DFT code's match a calculation with all the electrons."}, "notes": ["Sites are numbered by element in the order of the structure's list, and are given only where an element's atoms differ by 0.05 e or more.", "A Bader charge is not an oxidation state: in a salt it's usually smaller, and in an alloy it also counts how the atoms share the space.", "Our own script averages the atoms' charges, and gives any maximum of the density on a bond between two like atoms of a non-metal or metalloid to those atoms."], "caution": "The crystal's structure or ground state is in some doubt; see the notes after the results.", "structure": {"cell": {"a": 6.239, "b": 7.94, "c": 11.321, "alpha": 72.42, "beta": 82.5, "gamma": 84.44}, "sites": [["C", "2i", 0.0502, 0.2122, 0.1288], ["C", "2i", 0.057, 0.3167, 0.9045], ["C", "2i", 0.1286, 0.7721, 0.0873], ["C", "2i", 0.1337, 0.8767, 0.8635], ["C", "2i", 0.1469, 0.31, 0.0126], ["C", "2i", 0.1833, 0.2272, 0.4613], ["C", "2i", 0.2227, 0.7633, 0.2036], ["C", "2i", 0.224, 0.8689, 0.9711], ["C", "2i", 0.336, 0.4094, 0.0059], ["C", "2i", 0.3981, 0.6938, 0.6003], ["H", "2i", 0.0474, 0.2001, 0.5339], ["H", "2i", 0.122, 0.207, 0.2119], ["H", "2i", 0.1295, 0.3917, 0.814], ["H", "2i", 0.1432, 0.3435, 0.3849], ["H", "2i", 0.2084, 0.9534, 0.7739], ["H", "2i", 0.2383, 0.1125, 0.4286], ["H", "2i", 0.2512, 0.6635, 0.5705], ["H", "2i", 0.3672, 0.9391, 0.9646], ["H", "2i", 0.3784, 0.8176, 0.6248], ["H", "2i", 0.4493, 0.5842, 0.6778], ["H", "2i", 0.4447, 0.8609, 0.2639], ["O", "2i", 0.1498, 0.676, 0.3074], ["O", "2i", 0.3921, 0.86, 0.1824], ["O", "2i", 0.467, 0.1093, 0.6249], ["N", "2i", 0.4059, 0.41, 0.1134], ["N", "2i", 0.428, 0.4983, 0.893], ["S", "2i", 0.3996, 0.2817, 0.5294]], "relaxed_in": "r²SCAN+rVV10", "starting_structure": "a measured one from the Crystallography Open Database"}, "values": {"mean_charges_e": {"C": 0.22, "H": 0.15, "O": -1.28, "N": -0.61, "S": 1.26}, "charges_of_unlike_sites_e": {"C1": -0.03, "C2": -0.02, "C3": -0.02, "C4": -0.02, "C5": 0.0, "C6": -0.21, "C7": 1.68, "C8": -0.03, "C9": 1.04, "C10": -0.22, "H1": 0.09, "H2": 0.08, "H3": 0.1, "H4": 0.1, "H5": 0.09, "H6": 0.09, "H7": 0.07, "H8": 0.11, "H9": 0.1, "H10": 0.12, "H11": 0.66, "O1": -1.25, "O2": -1.24, "O3": -1.34}, "mean_basin_volumes_Å3": {"C": 9.6, "H": 6.0, "O": 18.2, "N": 13.4, "S": 17.1}}, "ground_state": {"method": "r²SCAN+rVV10", "program": "our DFT code", "energy_above_hull_meV_per_atom": 259, "magnetic_order": "none"}, "notes_on_the_results": {"notes": ["The remaining notes are on the crystal's structure and ground state.", "In our tests on crystals of molecules, so narrow a gap in r²SCAN+rVV10 was typically 25 to 40% narrower than HSE06's, which may itself be too narrow."]}, "run_times": {"this_property": ["Our DFT code, r²SCAN+rVV10 single point with Bader charges (54 atoms, 84 k-points): 38 s on 16 vCPUs (AMD EPYC)."]}}